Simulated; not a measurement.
{"formula": "Rh2FeIn", "space_group": "Fm-3m", "property": "relaxed structure and formation energy", "method": {"name": "r²SCAN", "program": "dft", "known_error": "On magnetic metals in our tests, it missed measured formation enthalpies by 0.08 eV per atom and volumes by 2% on average. Its competing phases and elements may have used any of our builds. Put on one zero, their energies agreed within 0.13 meV per atom in nine of ten, but about one magnetic run in fifty ended in another state."}, "notes": ["A learned potential took the relaxation's first steps, and DFT finished it. No distortion of lower symmetry was looked for, except any that an order of spins or orbitals brings, so the crystal may be unstable against one.", "The hull is built from a list of measured and predicted phases of these elements, in the same method. Most of those were relaxed by a learned potential and then loosely by DFT, which in a few left the potential's cell as it was.", "In our tests the cohesive energies of 22 transition metals missed by 0.4 eV per atom on average, and a compound carries its elements' errors in proportion.", "The states at the Fermi level are averaged over about 0.1 eV.", "Our list of phases has no other structure of this formula, so none was compared.", "The relaxed crystal is itself among the listed phases, one from the Materials Project.", "r²SCAN puts the magnetic metals Cr, Fe and Co too low in energy beside many of their compounds, so one that has been made can seem unstable, most of all where that element is among its competing phases. In our tests, the formation energies of CoSb, Co₂P, Zr₂Co, HfCo₂, FeGe, FeSi and Cr₃Si lay about 0.1 to 0.2 eV per atom above measured ones, but those of Pt's alloys with Cr or Fe (CrPt₃, FePt, FePt₃ and Fe₃Pt) lay about as far below.", "r²SCAN can give a metal moments that are too large, or that the real one lacks, and can choose the wrong order."], "values": {"formation_energy_eV_per_atom": -0.357, "energy_above_hull_meV_per_atom": 18, "cohesive_energy_eV_per_atom": 4.84, "band_gap_eV": 0.0, "states_at_fermi_level_per_eV_per_atom": 1.02, "unenhanced_sommerfeld_coefficient_mJ_per_K2_per_mol_of_atoms": 2.4, "density_g_per_cm3": 10.46, "volume_Å3_per_atom": 14.94, "magnetic_order": "ferromagnetic", "kind_of_order_is_decided_in_this_method": true, "net_moment_μB_per_formula_unit": 4.52, "dimensions_of_bonding": 3, "is_polar": false, "nearest_neighbours_Å": {"Rh–Fe": 2.69, "Rh–In": 2.69}, "neighbours": {"Rh": "4 In at 2.69 Å, 4 Fe at 2.69 Å and 6 Rh at 3.10 Å", "Fe": "8 Rh at 2.69 Å and 6 In at 3.10 Å", "In": "8 Rh at 2.69 Å and 6 Fe at 3.10 Å"}, "lowest_mixture_of_other_formulas": [{"formula": "FeRh", "space_group": "Pm-3m", "share_of_atoms": 0.5, "formation_energy_eV_per_atom": -0.235, "structure_is_from": "the Materials Project"}, {"formula": "RhIn", "space_group": "Pm-3m", "share_of_atoms": 0.5, "formation_energy_eV_per_atom": -0.515, "structure_is_from": "the Materials Project"}], "energy_above_that_mixture_meV_per_atom": 18}, "structure": {"cell": {"a": 6.207}, "sites": [["Rh", "8c", 0.25, 0.25, 0.25], ["Fe", "4a", 0, 0, 0], ["In", "4b", 0.5, 0.5, 0.5]], "relaxed_in": "r²SCAN", "before_relaxation": {"source": "a calculated one from the Open Quantum Materials Database", "space_group": "Fm-3m", "cell": {"a": 6.254}, "sites": [["Rh", "8c", 0.25, 0.25, 0.25], ["Fe", "4a", 0, 0, 0], ["In", "4b", 0.5, 0.5, 0.5]]}}, "notes_on_the_results": {"notes": ["The formation energy is relative to fcc Rh, ferromagnetic bcc Fe and tetragonal In."]}, "run_times": {"relaxation_and_ground_state": ["The learned potential PET-OMat, first guess at the structure, which DFT may not use (4 atoms): 7 s on 4 vCPUs (AMD EPYC).", "r²SCAN single point, 9 runs: from 3 s (4 atoms, 5×5×5 k-mesh, spin-polarised) to 37 s (8 atoms, 720 k-points, spin-polarised) on 4 vCPUs, summing to 1.9 min.", "r²SCAN single point (16 atoms, 432 k-points, spin-polarised): 26 s on 16 vCPUs (Intel Xeon).", "r²SCAN relaxation (4 atoms, 9×9×9 k-mesh, spin-polarised, 4 steps): 6 s on 4 vCPUs (AMD EPYC).", "r²SCAN relaxation, 3 runs (spin-polarised): from 11 s (16 atoms, 196 k-points, 5 steps) to 18 s (8 atoms, 720 k-points, 4 steps) on 16 vCPUs, summing to 42 s.", "r²SCAN single point with band energies, 3 runs (4 atoms, 15×15×15 k-mesh, spin-polarised): from 18 s (bands at 11 k-points) to 28 s (bands at 132 k-points) on 4 vCPUs (Intel Xeon), summing to 65 s.", "Together these used 31 vCPU-minutes."]}}